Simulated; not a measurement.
{"formula": "Sc6RhAs2", "space_group": "P-62m", "property": "electric field gradients and quadrupole couplings", "method": {"name": "r²SCAN", "program": "dft", "known_error": "In our tests on 74 crystals, none a known magnet or with a U, 83 quadrupole couplings lay typically 10% from the measured ones, but small ones can be far off, and in four salts with nearly degenerate d orbitals Fe's Mössbauer splittings were mostly 1.6 to 3 times too large."}, "notes": ["The gradients are for atoms at rest. Vzz is the tensor's principal value of largest size. A coupling is the size of eQVzz/h, for the isotope's tabulated quadrupole moment Q (Stone, IAEA, INDC(NDS)-0833, 2021). A site's number counts its element's sites in the structure's order.", "The gradients are those of the magnetic state, whose order, uneven filling of the orbitals or slight distortion can give a site a gradient or an asymmetry that the structure's symmetry forbids. Where it makes a site's atoms differ, the largest is given. An NQR line leaves out the hyperfine field of that order, which would split it.", "The remaining notes are on the crystal's structure and ground state.", "r²SCAN can give a metal moments that are too large, or that the real one lacks, and can choose the wrong order."], "caution": "Some of these results are doubtful; see the notes after them.", "values": {"sites": {"Sc1": {"Vzz_1e21_V_per_m2": -2.14, "asymmetry": 0.1, "isotope": "45Sc", "quadrupole_coupling_size_MHz": 11.4, "highest_NQR_line_MHz": 2.44}, "Sc2": {"Vzz_1e21_V_per_m2": 1.63, "asymmetry": 0.8, "isotope": "45Sc", "quadrupole_coupling_size_MHz": 8.68, "highest_NQR_line_MHz": 1.73}, "Rh": {"Vzz_1e21_V_per_m2": 10.2, "asymmetry": 0.0}, "As": {"Vzz_1e21_V_per_m2": -0.25, "asymmetry": 0.0, "Vzz_axis": "along c", "isotope": "75As", "quadrupole_coupling_size_MHz": 1.9, "highest_NQR_line_MHz": 0.952}}}, "structure": {"cell": {"a": 7.389, "c": 3.842}, "sites": [["Sc", "3f", 0.4084, 0, 0], ["Sc", "3g", 0.7504, 0, 0.5], ["Rh", "1a", 0, 0, 0], ["As", "2d", "1/3", "2/3", 0.5]], "relaxed_in": "r²SCAN", "starting_structure": "a calculated one from the Alexandria database"}, "ground_state": {"method": "r²SCAN", "program": "dft", "energy_above_hull_meV_per_atom": 21, "magnetic_order": "ferromagnetic"}, "notes_on_the_results": {"notes": ["By Löwdin's projections, As's p orbital along the axis of Vzz holds 1.40 electrons, and the two across it 1.40 each on average. These counts move charge from anions to cations, so they compare only between sites with like neighbours, and to about 0.03 electron. In our tests an imbalance of under 0.2 electron followed the gradient poorly.", "At Sc1, Sc2 and Rh, a coarser mesh of k-points may change the gradient by up to a quarter, or by 0.04 × 10²¹ V/m² where it is small."]}, "run_times": {"this_property": ["r²SCAN single point with electric field gradients, 2 runs (9 atoms, spin-polarised): 52 s (1,377 k-points) and 73 s (2,541 k-points) on 16 vCPUs (AMD EPYC).", "r²SCAN single point (9 atoms, 624 k-points, spin-polarised): 1.9 min on 4 vCPUs (AMD EPYC).", "Together these used 41 vCPU-minutes."]}}